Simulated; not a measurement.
{"formula": "C4H13Na5O16P2", "space_group": "C2/c", "property": "band gap", "method": {"name": "HSE06, without phonons or spin–orbit coupling, but for the values that name the coupling", "program": "dft"}, "notes": ["Coordinates of k are in the reciprocal axes of the conventional cell."], "values": {"band_gap_eV": 6.94, "gap_type": "indirect, but nearly direct", "valence_top_at": "zone-boundary point k = (0, 0, 0.5)", "conduction_bottom_at": "zone-boundary point k = (0, 1, 0)", "least_direct_gap_eV": 6.96, "least_direct_gap_at": "zone-boundary point k = (0, 1, 0)", "band_gap_with_spin_orbit_eV": 6.94}, "structure": {"cell": {"a": 6.864, "b": 17.675, "c": 12.978, "beta": 97.39}, "sites": [["Na", "4e", 0, 0.3277, 0.25], ["Na", "8f", 0.1123, 0.1554, 0.8561], ["Na", "8f", 0.1874, 0.4854, 0.6022], ["H", "4a", 0, 0, 0], ["H", "8f", 0.0245, 0.3833, 0.4419], ["H", "8f", 0.0111, 0.2984, 0.0271], ["H", "8f", 0.1087, 0.1335, 0.1394], ["H", "8f", 0.1676, 0.2246, 0.5899], ["H", "8f", 0.1484, 0.186, 0.479], ["H", "8f", 0.1315, 0.3687, 0.8518], ["C", "8f", 0.2436, 0.1204, 0.191], ["C", "8f", 0.2447, 0.3273, 0.7145], ["P", "8f", 0.2124, 0.0283, 0.6489], ["O", "8f", 0.0034, 0.023, 0.5872], ["O", "8f", 0.0736, 0.2096, 0.5301], ["O", "8f", 0.0633, 0.3399, 0.0725], ["O", "8f", 0.1336, 0.4748, 0.4245], ["O", "8f", 0.2248, 0.0935, 0.7237], ["O", "8f", 0.2338, 0.2574, 0.732], ["O", "8f", 0.2481, 0.3567, 0.6265], ["O", "8f", 0.2425, 0.0441, 0.2251]], "relaxed_in": "r²SCAN+rVV10", "starting_structure": "a measured one from the Crystallography Open Database"}, "ground_state": {"method": "r²SCAN+rVV10", "program": "dft", "energy_above_hull_meV_per_atom": 75, "band_gap_eV": 5.61, "magnetic_order": "none"}, "notes_on_the_results": {"notes": ["Spin–orbit coupling doesn't change the gap in r²SCAN on this structure, and so is taken not to change HSE06's."], "on_the_method": {"known_error": "In our tests on 19 crystals other than halides to which it gave over 6 eV, HSE06 missed the measured gap, mostly an edge of absorption, by 0.65 eV on average, and was usually too narrow."}}, "run_times": {"this_property": ["HSE06 single point with band energies (80 atoms, 12 k-points, bands at 4 k-points): 56 s on 32 vCPUs (AMD EPYC).", "r²SCAN single point, 2 runs (80 atoms): 11 s (16 k-points) and 24 s (75 k-points) on 16 vCPUs (AMD EPYC).", "r²SCAN single point with band energies, 2 runs (80 atoms, 16 k-points): 22 s (bands at 15 k-points) and 36 s (bands at 54 k-points) on 16 vCPUs (AMD EPYC).", "r²SCAN+SOC single point with band energies (80 atoms, 16 k-points, with a search for the band edges over many further k-points): 41 s on 16 vCPUs (AMD EPYC).", "Together these used 66 vCPU-minutes.", "Of these, the runs added for a study of the band edges with spin–orbit coupling (methods run: r²SCAN, r²SCAN+SOC) used 36 vCPU-minutes.", "A calculation may also rest on runs that weren't added for it."]}}